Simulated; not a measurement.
{"material": "amorphous SiO₂/largely crystalline HfO₂ with an oxide layer of 75% Dy and 25% La", "family": "dipole layers between amorphous silica and largely crystalline hafnia", "design": {"dopant": "La", "codopant": "Dy", "share": 75}, "added_cations_1e14_per_cm2": {"Dy": 5.44, "La": 1.81}, "method": "Learned potentials made this structure. NEP89 quenched the two films, and PET-MAD relaxed them, and then, with every mass set to 25 u, melted the middle of the stack at 5000 K, held it at 3200 K for 4.5 ps, cooled it to 1400 K in 9 ps and then to 100 K, and relaxed it. r²SCAN in our DFT code at 500 eV (PAW, Γ point, dipole correction) then relaxed it for up to 12 steps, towards 0.12 eV/Å. Atoms tagged 0 stayed where the potentials put them, and those tagged 2 moved as one body. The undoped stacks' and crystalline oxides' values were calculated beforehand in our DFT code, with the same PAW files. A threshold shift is the vacuum step of a blank, which is the same stack with a layer of HfO₂, less this stack's. The learned potential is poor for open 4f shells, so it melted Y in place of Dy, and only the DFT relaxation tells the two apart. There Dy is trivalent, with its 4f electrons held in the core, so their levels are left out of the gap.", "check_against_measurements": "This method missed its check: for six elements, differences between mean shifts were 0.32 V off, where 0.25 was allowed and predicting no change gives 0.44. That supports a large change's direction, and not its size. The other quantities are unchecked. Measured with Dy alone, in other stacks: about −0.25 V from a 1 nm cap, of which an unknown share reached the interface (Van Elshocht et al., Journal of Vacuum Science and Technology B 27, 209, 2009).", "limits": "There is no silicon channel, gate metal or fixed charge, and the layer was put at the interface by hand. The potentials have no explicit long-range electrostatics. PET-MAD's energies favour large dipoles more than r²SCAN's do, so it probably exaggerates differences between layers. The slab's free faces can set its gap. The melt's height is fixed by an assumed volume for each oxide, which the added thickness mostly repeats.", "note": "This is one small glass. Its step scatters from glass to glass by 0.6 to 1.2 V, depending on the layer, so only the mean of many is a prediction. A state's shares are as our DFT code divides it among the atoms, and another division would give other shares.", "caution": "Some of these results are doubtful; see the notes after them.", "zero_of_the_shifts": "The blank only adds HfO₂ to HfO₂, which should shift nothing, yet its vacuum step lies 0.26 ± 0.05 V from that of the stack with no layer, for an unknown cause. So the zero of these shifts is unsure by about that much, and those from the blank were mostly more negative than the measured ones.", "threshold_shift_of_all_cells_V": {"mean": -0.403, "standard_error": 0.076, "cells": 128, "mean_from_the_stack_with_no_layer": -0.138}, "r2SCAN": {"vacuum_step_hafnia_less_silica_eV": -1.784, "slab_gap_eV": 3.878, "highest_filled_state_shares": {"O": 0.94, "Si": 0.01, "Hf": 0.0, "Dy": 0.02, "La": 0.03}, "lowest_empty_state_shares": {"O": 0.39, "Si": 0.0, "Hf": 0.61, "Dy": 0.0, "La": 0.0}, "threshold_shift_V": 0.14, "largest_force_left_eV_per_angstrom": 0.108, "dopants": {"Dy": {"effective_coordination_number": 4.91, "oxygen_bond_angstrom": 2.234, "share_of_its_oxygens_on_Si": 0.46, "share_of_its_oxygens_on_Hf": 0.58}, "La": {"effective_coordination_number": 4.3, "oxygen_bond_angstrom": 2.382, "share_of_its_oxygens_on_Si": 0.44, "share_of_its_oxygens_on_Hf": 0.33}}, "Si_O_Si_bridges": 40, "oxygens_on_one_Si": 16, "O_O_bonds": 0}, "structure_from_the_learned_potentials": {"cell_angstrom": [10.5, 10.5, 29.0], "elements": "O O O O O O Si Si Si O O O Si O Si Si Si Si O O O O O Si O O O Si O O Si O O O Si O O O Si O O Si O O O O O Si Si O Si O O O O O Si O O Si O Si O Si Si Si O O Si O O O O Hf Hf O Hf Hf O O Hf O O O Hf O O O O O O O Hf O Hf O O O O O Hf Hf O O O Hf Hf Hf O Hf O Hf O O O Hf O Hf O O O O O Hf O O O O O Hf O O Hf O Hf O O O Hf O O Hf Hf O Dy O Dy O O O O O O Dy O Dy O O La O Dy O Dy La", "tags": "11001100000011010001100001110101101101101100000100001011100001010101011112222112122221212122212121222122211211112112121221211112221211111111221211111111111111111111", "positions_angstrom": [[2.423, 9.7, 11.51], [3.437, 5.456, 10.544], [2.245, 6.961, 5.855], [9.739, 0.756, 5.068], [9.507, 2.312, 9.759], [6.931, 10.018, 10.16], [4.377, 3.445, 6.636], [8.325, 4.834, 6.416], [2.793, 5.748, 6.783], [3.972, 4.904, 6.004], [1.731, 2.239, 8.706], [9.006, 8.667, 5.396], [3.786, 3.625, 16.94], [4.907, 9.505, 12.431], [6.05, 4.673, 8.644], [6.58, 2.436, 12.902], [5.438, 9.182, 6.472], [8.047, 7.608, 6.193], [8.058, 1.578, 6.839], [1.33, 1.836, 11.262], [4.077, 8.007, 10.286], [2.16, 9.079, 7.605], [0.265, 2.458, 6.645], [9.608, 6.411, 8.427], [4.755, 3.789, 8.196], [7.025, 3.71, 9.588], [2.305, 6.499, 13.686], [0.863, 9.278, 11.321], [3.973, 8.956, 5.797], [8.788, 4.175, 11.438], [6.451, 1.424, 6.716], [7.562, 1.965, 11.6], [10.357, 10.008, 12.337], [10.213, 9.863, 7.275], [10.083, 5.072, 11.093], [0.732, 4.16, 10.348], [1.187, 9.284, 5.198], [5.633, 6.064, 9.301], [1.551, 2.11, 12.952], [9.506, 5.06, 7.529], [9.538, 6.152, 10.015], [0.857, 6.894, 13.108], [5.422, 9.258, 8.115], [1.712, 4.614, 7.255], [3.032, 2.526, 6.522], [6.487, 8.022, 6.066], [5.645, 2.652, 6.004], [4.061, 6.552, 9.579], [9.346, 2.083, 5.979], [3.34, 6.514, 8.095], [2.411, 8.58, 6.069], [6.914, 4.845, 7.263], [7.248, 3.426, 13.992], [8.411, 7.38, 7.802], [0.497, 9.482, 9.738], [0.912, 7.687, 11.69], [0.623, 2.548, 9.98], [0.404, 7.352, 8.198], [8.251, 6.157, 5.479], [1.647, 2.975, 7.277], [6.047, 0.08, 5.913], [3.951, 9.414, 11.107], [5.942, 1.275, 8.249], [8.173, 2.997, 10.507], [10.173, 9.781, 5.654], [5.741, 10.433, 9.186], [8.738, 3.546, 5.495], [4.387, 0.141, 10.093], [0.667, 8.96, 8.219], [5.221, 2.958, 12.238], [2.529, 0.959, 13.568], [2.286, 3.524, 12.921], [3.785, 4.699, 18.277], [1.987, 4.436, 22.4], [8.984, 4.43, 22.406], [0.236, 0.295, 22.108], [0.241, 7.02, 23.501], [7.121, 8.159, 19.744], [7.168, 9.425, 18.147], [7.238, 5.545, 22.121], [8.966, 0.085, 17.954], [7.238, 0.296, 22.115], [5.49, 5.876, 23.932], [0.22, 3.016, 21.917], [3.737, 1.767, 23.501], [10.358, 6.455, 18.762], [1.986, 0.627, 23.918], [3.646, 2.231, 17.805], [5.484, 3.064, 23.885], [2.212, 7.055, 19.652], [1.996, 8.32, 23.864], [3.754, 8.269, 21.912], [0.232, 1.768, 23.5], [1.959, 6.821, 16.863], [3.745, 7.022, 23.5], [0.401, 4.036, 18.121], [8.991, 8.317, 23.878], [7.558, 7.974, 13.275], [1.991, 5.88, 23.924], [1.979, 3.066, 23.867], [5.491, 9.681, 22.396], [0.335, 8.206, 19.698], [8.987, 0.622, 23.926], [3.74, 0.296, 22.106], [5.495, 8.318, 23.876], [7.018, 2.979, 19.791], [3.115, 7.183, 15.366], [5.49, 4.431, 22.408], [5.222, 7.207, 18.938], [5.598, 0.327, 18.217], [2.122, 1.845, 19.926], [5.902, 5.825, 17.51], [5.482, 0.621, 23.924], [8.952, 0.781, 16.154], [1.985, 4.341, 20.247], [7.235, 1.768, 23.508], [1.937, 9.478, 20.235], [8.986, 9.681, 22.399], [0.163, 9.333, 18.05], [8.994, 5.874, 23.93], [3.745, 3.017, 21.919], [4.9, 6.684, 16.031], [3.742, 5.544, 22.116], [3.752, 3.087, 19.787], [5.246, 3.91, 16.324], [5.323, 1.721, 19.739], [7.06, 4.071, 18.108], [8.978, 3.065, 23.884], [7.233, 3.014, 21.923], [1.989, 9.686, 22.392], [8.976, 9.107, 20.17], [0.237, 5.542, 22.115], [3.774, 8.37, 19.755], [5.525, 9.428, 20.307], [0.385, 2.932, 19.842], [8.956, 3.903, 20.069], [7.479, 1.478, 18.45], [10.225, 1.34, 18.903], [1.782, 5.583, 18.353], [5.48, 4.207, 20.338], [0.235, 8.267, 21.915], [7.243, 7.022, 23.507], [8.893, 5.111, 18.008], [7.244, 8.266, 21.918], [3.482, 3.504, 11.209], [7.673, 6.17, 16.582], [4.371, 0.148, 14.35], [1.309, 1.011, 16.349], [2.996, 9.108, 15.097], [9.06, 3.923, 16.308], [5.581, 0.824, 16.33], [10.449, 5.591, 12.586], [0.236, 2.059, 13.887], [0.5, 2.937, 15.916], [10.456, 7.572, 14.276], [7.252, 9.838, 12.24], [7.648, 6.405, 19.106], [3.846, 9.747, 18.275], [0.566, 10.116, 14.668], [2.426, 4.035, 16.202], [1.922, 0.4, 18.294], [6.418, 0.96, 13.629], [7.232, 2.543, 16.031], [8.278, 6.273, 14.239]]}, "structure_after_r2SCAN": {"cell_angstrom": [10.5, 10.5, 29.0], "elements": "O O O O O O Si Si Si O O O Si O Si Si Si Si O O O O O Si O O O Si O O Si O O O Si O O O Si O O Si O O O O O Si Si O Si O O O O O Si O O Si O Si O Si Si Si O O Si O O O O Hf Hf O Hf Hf O O Hf O O O Hf O O O O O O O Hf O Hf O O O O O Hf Hf O O O Hf Hf Hf O Hf O Hf O O O Hf O Hf O O O O O Hf O O O O O Hf O O Hf O Hf O O O Hf O O Hf Hf O Dy O Dy O O O O O O Dy O Dy O O La O Dy O Dy La", "tags": "11001100000011010001100001110101101101101100000100001011100001010101011112222112122221212122212121222122211211112112121221211112221211111111221211111111111111111111", "positions_angstrom": [[2.38, 9.638, 11.49], [3.364, 5.456, 10.532], [2.245, 6.961, 5.855], [9.739, 0.756, 5.068], [9.446, 2.248, 9.629], [6.912, 10.006, 10.137], [4.377, 3.445, 6.636], [8.325, 4.834, 6.416], [2.793, 5.748, 6.783], [3.972, 4.904, 6.004], [1.731, 2.239, 8.706], [9.006, 8.667, 5.396], [3.596, 3.623, 16.543], [4.873, 9.529, 12.373], [6.05, 4.673, 8.644], [6.42, 2.467, 12.684], [5.438, 9.182, 6.472], [8.047, 7.608, 6.193], [8.058, 1.578, 6.839], [1.227, 1.709, 11.13], [4.064, 7.987, 10.272], [2.16, 9.079, 7.605], [0.265, 2.458, 6.645], [9.608, 6.411, 8.427], [4.755, 3.789, 8.196], [7.03, 3.716, 9.549], [2.269, 6.508, 13.462], [0.815, 9.248, 11.259], [3.973, 8.956, 5.797], [8.806, 4.058, 11.379], [6.451, 1.424, 6.716], [7.452, 1.925, 11.466], [10.269, 9.949, 12.245], [10.213, 9.863, 7.275], [10.066, 4.986, 11.022], [0.7, 4.079, 10.258], [1.187, 9.284, 5.198], [5.613, 6.04, 9.335], [1.361, 2.026, 12.787], [9.506, 5.06, 7.529], [9.499, 6.096, 9.996], [0.786, 6.859, 12.963], [5.422, 9.258, 8.115], [1.712, 4.614, 7.255], [3.032, 2.526, 6.522], [6.487, 8.022, 6.066], [5.645, 2.652, 6.004], [4.041, 6.529, 9.581], [9.346, 2.083, 5.979], [3.34, 6.514, 8.095], [2.411, 8.58, 6.069], [6.914, 4.845, 7.263], [7.052, 3.56, 13.685], [8.411, 7.38, 7.802], [0.485, 9.541, 9.696], [0.811, 7.645, 11.54], [0.547, 2.471, 9.886], [0.404, 7.352, 8.198], [8.251, 6.157, 5.479], [1.647, 2.975, 7.277], [6.047, 0.08, 5.913], [3.91, 9.4, 11.058], [5.942, 1.275, 8.249], [8.145, 2.935, 10.415], [10.173, 9.781, 5.654], [5.722, 10.435, 9.178], [8.738, 3.546, 5.495], [4.342, 0.124, 10.048], [0.667, 8.96, 8.219], [5.028, 2.831, 12.001], [2.328, 0.944, 13.49], [2.081, 3.456, 12.791], [3.691, 4.657, 17.899], [1.8, 4.294, 21.958], [8.797, 4.288, 21.964], [0.048, 0.153, 21.666], [0.053, 6.878, 23.059], [6.928, 7.974, 19.328], [7.002, 9.202, 17.725], [7.051, 5.403, 21.679], [8.784, -0.111, 17.617], [7.051, 0.154, 21.673], [5.302, 5.734, 23.49], [0.032, 2.874, 21.475], [3.549, 1.625, 23.059], [10.183, 6.335, 18.287], [1.798, 0.485, 23.476], [3.305, 2.238, 17.368], [5.296, 2.922, 23.443], [2.016, 6.91, 19.285], [1.808, 8.178, 23.422], [3.567, 8.127, 21.47], [0.044, 1.626, 23.058], [1.912, 6.876, 16.616], [3.558, 6.88, 23.058], [0.22, 3.906, 17.709], [8.804, 8.175, 23.436], [7.466, 7.937, 13.075], [1.804, 5.738, 23.482], [1.791, 2.924, 23.425], [5.303, 9.539, 21.954], [0.175, 8.07, 19.245], [8.8, 0.48, 23.484], [3.552, 0.154, 21.664], [5.308, 8.176, 23.434], [6.833, 2.826, 19.367], [3.065, 7.215, 15.124], [5.302, 4.289, 21.966], [5.05, 7.07, 18.58], [5.466, 0.118, 17.905], [1.939, 1.725, 19.549], [5.747, 5.676, 17.172], [5.294, 0.479, 23.481], [8.68, 0.511, 15.798], [1.806, 4.226, 19.8], [7.047, 1.626, 23.066], [1.746, 9.351, 19.804], [8.799, 9.539, 21.956], [0.027, 9.207, 17.596], [8.806, 5.732, 23.488], [3.557, 2.875, 21.477], [4.847, 6.645, 15.718], [3.555, 5.402, 21.674], [3.556, 2.985, 19.347], [5.044, 3.797, 15.891], [5.094, 1.604, 19.274], [6.888, 3.857, 17.661], [8.79, 2.923, 23.441], [7.045, 2.872, 21.48], [1.801, 9.544, 21.95], [8.799, 8.95, 19.711], [0.049, 5.4, 21.673], [3.568, 8.225, 19.328], [5.354, 9.3, 19.869], [0.195, 2.786, 19.412], [8.766, 3.773, 19.651], [7.32, 1.247, 18.176], [10.018, 1.154, 18.608], [1.614, 5.46, 17.927], [5.302, 4.069, 19.905], [0.047, 8.125, 21.473], [7.055, 6.88, 23.065], [8.726, 4.944, 17.609], [7.057, 8.124, 21.475], [3.273, 3.467, 11.049], [7.542, 6.006, 16.222], [4.201, 0.18, 14.188], [0.992, 1.088, 16.098], [2.872, 9.134, 14.929], [8.892, 3.761, 15.92], [5.381, 0.75, 16.075], [10.433, 5.509, 12.501], [-0.032, 1.991, 13.585], [0.39, 3.011, 15.484], [10.383, 7.517, 14.12], [7.195, 9.846, 12.211], [7.427, 6.201, 18.706], [3.661, 9.623, 17.889], [0.319, 10.033, 14.542], [2.233, 4.208, 15.904], [1.754, 0.312, 17.915], [6.345, 1.081, 13.58], [7.059, 2.383, 15.627], [8.077, 6.118, 13.937]]}, "notes_on_the_results": {"known_limit": "Where our DFT code holds a lanthanide's 4f shell in the core, it uses pslibrary's PAW files with an added f projector. That projector was set by agreement with VASP, so a repeat in VASP isn't wholly independent. "}, "run_times": ["melt and quench of 2 cells with the learned potential PET-MAD, 64 runs (164 atoms): 2,496 to 7,906 s each on 4 vCPUs (AMD EPYC, Intel Xeon).", "r²SCAN relaxation in our DFT code, 128 runs (164 atoms): 144 to 1,318 s each on 16 vCPUs (AMD EPYC, Intel Xeon).", "HSE06 single point in our DFT code, 4 runs (164 atoms): 440 to 667 s each on 16 vCPUs (AMD EPYC)."]}